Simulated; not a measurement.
{"formula": "BaBiO3", "space_group": "C2/m", "property": "self-trapping of a carrier as a small polaron", "of": {"carrier": "electron"}, "method": {"name": "r²SCAN supercell at one k-point, searched from several distortions in PBEsol, with the carrier's self-interaction avoided by taking its energy from an orbital of the distorted, neutral cell and its forces from a run with a twentieth of it, and corrected for the cell's size", "program": "VASP 6.6.1, with our DFT code for the permittivities, and pydefect 0.10.1 for the correction", "known_error": "In 34 cases in oxides and halides, of which only three were free holes, it agreed with measurement on whether a carrier traps itself."}, "notes": ["The values leave out spin–orbit coupling."], "caution": "Some of these results are doubtful; see the notes after them.", "structure": {"cell": {"a": 10.641, "b": 6.15, "c": 6.207, "beta": 125.33}, "sites": [["Ba", "4i", 0.2489, 0, 0.7425], ["Bi", "2a", 0, 0, 0], ["Bi", "2d", 0, 0.5, 0.5], ["O", "4i", 0.2606, 0, 0.1886], ["O", "8j", 0.0396, 0.2577, 0.3011]], "relaxed_in": "r²SCAN", "starting_structure": "a measured one from the Crystallography Open Database"}, "values": {"trapping_energy_eV": null}, "ground_state": {"method": "r²SCAN", "program": "our DFT code", "energy_above_hull_meV_per_atom": 0, "magnetic_order": "none"}, "notes_on_the_results": {"notes": ["The supercell has 60 atoms, and its images lie 10.6 Å apart. In that cell, at one mean-value k-point, away from Γ, VASP relaxed three starting distortions with PBEsol. In r²SCAN, at that k-point, the undistorted cell's lowest empty orbital is 57% on O and 43% on Bi, counting only what lies within spheres about the atoms, which would miss much of it if it is s-like. The electron's level is the energy of the lowest empty orbital of the distorted, neutral cell.", "Self-trapping energy: not settled, since from one starting structure its level reached the other band edge, which a semilocal gap puts too near, and the method can't follow it there.", "No starting structure that finished left the electron localised.", "The remaining notes are on the crystal's structure and ground state.", "In r²SCAN, a gap as narrow as this crystal's is often half the real one, or less."]}, "run_times": {"this_property": ["Our DFT code, r²SCAN single point, 2 runs (10 atoms): 8 s (60 k-points) and 32 s (6×6×6 k-mesh) on 4 vCPUs (Intel Xeon).", "Our DFT code, r²SCAN DFPT Γ-point phonons, permittivity and Born charges with their ground state (10 atoms, 5×5×5 k-mesh, 7×7×7 k-mesh for the density and further k-points of its own for the field's response): 50 s on 16 vCPUs (AMD EPYC)."]}}